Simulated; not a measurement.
{"formula": "SrBeZr2N4", "space_group": "Cmcm", "property": "band gap", "method": {"name": "HSE06, without phonons or spin–orbit coupling, but for the values that name the coupling", "program": "dft", "known_error": "In our tests on 150 semiconductors to which it gave 1 to 4 eV, HSE06 missed the measured gap by 0.3 eV on average, and was up to about 1 eV too narrow in ionic ones."}, "notes": ["HSE06's band edges were sought on its k-mesh, at points where the ground state's bands lie at or near their edges, and where its own levels pointed to a narrower gap. So a place that symmetry doesn't fix is usually taken from those bands, and is only rough.", "Coordinates of k are in the reciprocal axes of the conventional cell."], "values": {"band_gap_eV": 1.47, "gap_type": "indirect", "valence_top_at": "Γ", "conduction_bottom_at": "zone-boundary point k = (0, 1, 0)", "least_direct_gap_eV": 1.7, "least_direct_gap_at": "near k = (0, 1, 0.17)", "band_gap_with_spin_orbit_eV": 1.47}, "structure": {"cell": {"a": 3.268, "b": 11.053, "c": 10.869}, "sites": [["Sr", "4c", 0, 0.0984, 0.25], ["Be", "4c", 0, 0.824, 0.25], ["Zr", "8f", 0, 0.3651, 0.0548], ["N", "4a", 0, 0, 0], ["N", "4c", 0, 0.4095, 0.25], ["N", "8f", 0, 0.2562, 0.6144]], "relaxed_in": "r²SCAN", "starting_structure": "a calculated one from the Alexandria database"}, "ground_state": {"method": "r²SCAN", "program": "dft", "energy_above_hull_meV_per_atom": 0, "band_gap_eV": 0.93, "magnetic_order": "none"}, "notes_on_the_results": {"notes": ["Spin–orbit coupling doesn't change the gap in r²SCAN on this structure, and so is taken not to change HSE06's."]}, "run_times": {"this_property": ["HSE06 single point with band energies (16 atoms, 96 k-points, bands at 2 k-points): 29 s on 16 vCPUs (Intel Xeon).", "r²SCAN+SOC single point with band energies (16 atoms, 80 k-points, with a search for the band edges over many further k-points): 41 s on 16 vCPUs (Intel Xeon).", "Together these used 19 vCPU-minutes.", "Of these, the runs added for a study of the band edges with spin–orbit coupling (methods run: r²SCAN+SOC) used 11 vCPU-minutes.", "A calculation may also rest on runs that weren't added for it."]}}